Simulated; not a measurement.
{"formula": "BaAg2ZrS4", "space_group": "I222", "property": "effective masses", "method": {"name": "r²SCAN+rVV10 without spin–orbit coupling or phonons, as the bare bands' conductivity masses, averaged over each edge's carriers at 300 K", "program": "The DFT code and BoltzTraP2 26.3.1", "known_error": "In our tests against HSE06 with spin–orbit coupling, r²SCAN's mean masses were 8% off for the electrons of 12 semiconductors and 13% off for the holes of nine, which were mostly too light."}, "notes": ["A carrier's mass is the harmonic mean over directions.", "The distance to the next band is the least at one k-point, among the states within 0.1 eV of the edge.", "Coordinates of k are in the reciprocal axes of the conventional cell.", "The remaining notes are on the crystal's structure and ground state.", "r²SCAN+rVV10 puts Cu's and Ag's filled d levels too high, so such a compound's gap is typically 0.6 to 1.1 eV too narrow, and can close."], "structure": {"cell": {"a": 6.613, "b": 7.245, "c": 8.259}, "sites": [["Ag", "4i", 0, 0, 0.3257], ["Ba", "2b", 0.5, 0, 0], ["Zr", "2d", 0, 0.5, 0], ["S", "8k", 0.1997, 0.3009, 0.1729]], "relaxed_in": "r²SCAN+rVV10", "starting_structure": "a calculated one from the Alexandria database"}, "values": {"electron_mass_mₑ": 0.79, "electron_masses_by_direction_mₑ": {"along a": 0.55, "along c": 0.79, "along b": 1.4}, "electron_density_of_states_mass_mₑ": 1.3, "effective_density_of_conduction_states_at_300_K_per_cm3": 3.5e+19, "conduction_bottom_at": "near k = (0.67, 0, 0)", "distance_to_the_next_conduction_band_eV": 0.26, "hole_mass_mₑ": 0.43, "hole_masses_by_direction_mₑ": {"along c": 0.32, "along a": 0.53, "along b": 0.54}, "hole_density_of_states_mass_mₑ": 0.43, "effective_density_of_valence_states_at_300_K_per_cm3": 7.2e+18, "valence_top_at": "zone-boundary point k = (0, 0, 1)", "distance_to_the_next_valence_band_eV": 1.79}, "ground_state": {"method": "r²SCAN+rVV10", "program": "dft", "energy_above_hull_meV_per_atom": 71, "magnetic_order": "none"}, "run_times": {"this_property": ["r²SCAN+rVV10 single point with band energies, 3 runs (8 atoms, 4×4×4 k-mesh): from 8 s (bands at 1 k-point) to 15 s (bands at 58 k-points) on 4 vCPUs (AMD EPYC), summing to 35 s.", "r²SCAN+rVV10 single point with band energies, 4 runs (8 atoms, 4×4×4 k-mesh): from 12 s (bands at 225 k-points) to 21 s (bands at 320 k-points) on 16 vCPUs (AMD EPYC), summing to 62 s.", "BoltzTraP2, band interpolation and Boltzmann transport (8 atoms, 3 bands, 553 irreducible k-points): 27 s on 4 vCPUs (AMD EPYC).", "Together these used 21 vCPU-minutes."]}}